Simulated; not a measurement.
{"formula": "C20H8F12N2O8Ru2", "space_group": "P-1", "property": "electric field gradients and quadrupole couplings", "method": {"name": "r²SCAN+rVV10", "program": "dft", "known_error": "In our tests on 74 crystals, none a known magnet or with a U, 83 quadrupole couplings lay typically 10% from the measured ones, but small ones can be far off, and in four salts with nearly degenerate d orbitals Fe's Mössbauer splittings were mostly 1.6 to 3 times too large."}, "notes": ["The gradients are for atoms at rest. Vzz is the tensor's principal value of largest size. A coupling is the size of eQVzz/h, for the isotope's tabulated quadrupole moment Q (Stone, IAEA, INDC(NDS)-0833, 2021). A site's number counts its element's sites in the structure's order.", "The gradients are those of the magnetic state, whose order, uneven filling of the orbitals or slight distortion can give a site a gradient or an asymmetry that the structure's symmetry forbids. Where it makes a site's atoms differ, the largest is given. An NQR line leaves out the hyperfine field of that order, which would split it.", "Our tests had no ²H, and no ¹⁴N in a molecule. Where water or a CH₃, NH₃ or NH₄ group turns, a measured coupling is an average, and can be far smaller.", "The remaining notes are on the crystal's structure and ground state.", "Without a U, the gap in r²SCAN+rVV10 of a compound with moments on an open d shell can be several times too narrow.", "r²SCAN+rVV10 can choose the wrong magnetic order, or give one to a crystal that really has none."], "caution": "Some of these results are doubtful; see the notes after them.", "values": {"sites": {"N": {"Vzz_1e21_V_per_m2": -6.99, "asymmetry": 0.24, "Vzz_axis": "at 59° to its shortest bond (to C)", "isotope": "14N", "quadrupole_coupling_size_MHz": 3.45, "highest_NQR_line_MHz": 2.8}, "H1": {"Vzz_1e21_V_per_m2": 2.87, "asymmetry": 0.08, "isotope": "2H", "quadrupole_coupling_size_MHz": 0.198, "highest_NQR_line_MHz": 0.153}, "H2": {"Vzz_1e21_V_per_m2": 2.91, "asymmetry": 0.08, "isotope": "2H", "quadrupole_coupling_size_MHz": 0.201, "highest_NQR_line_MHz": 0.155}, "H3": {"Vzz_1e21_V_per_m2": 2.88, "asymmetry": 0.05, "isotope": "2H", "quadrupole_coupling_size_MHz": 0.199, "highest_NQR_line_MHz": 0.152}, "H4": {"Vzz_1e21_V_per_m2": 2.87, "asymmetry": 0.05, "isotope": "2H", "quadrupole_coupling_size_MHz": 0.198, "highest_NQR_line_MHz": 0.151}, "Ru": {"Vzz_1e21_V_per_m2": 7.04, "asymmetry": 0.2, "isotope": "101Ru", "quadrupole_coupling_size_MHz": 78.3, "highest_NQR_line_MHz": 23.3}, "C1": {"Vzz_1e21_V_per_m2": 2.71, "asymmetry": 0.41}, "C2": {"Vzz_1e21_V_per_m2": 2.43, "asymmetry": 0.93}, "C3": {"Vzz_1e21_V_per_m2": 2.38, "asymmetry": 0.97}, "C4": {"Vzz_1e21_V_per_m2": -3.7, "asymmetry": 0.02}, "C5": {"Vzz_1e21_V_per_m2": 2.8, "asymmetry": 0.45}, "C6": {"Vzz_1e21_V_per_m2": 2.65, "asymmetry": 0.36}, "C7": {"Vzz_1e21_V_per_m2": 2.83, "asymmetry": 0.44}, "C8": {"Vzz_1e21_V_per_m2": 3.39, "asymmetry": 0.16}, "C9": {"Vzz_1e21_V_per_m2": 3.35, "asymmetry": 0.17}, "C10": {"Vzz_1e21_V_per_m2": -3.82, "asymmetry": 0.07}, "O1": {"Vzz_1e21_V_per_m2": 9.63, "asymmetry": 0.92, "isotope": "17O", "quadrupole_coupling_size_MHz": 5.96, "highest_NQR_line_MHz": 1.6}, "O2": {"Vzz_1e21_V_per_m2": 9.5, "asymmetry": 0.94, "isotope": "17O", "quadrupole_coupling_size_MHz": 5.88, "highest_NQR_line_MHz": 1.57}, "O3": {"Vzz_1e21_V_per_m2": 9.57, "asymmetry": 0.88, "isotope": "17O", "quadrupole_coupling_size_MHz": 5.92, "highest_NQR_line_MHz": 1.6}, "O4": {"Vzz_1e21_V_per_m2": 9.55, "asymmetry": 0.96, "isotope": "17O", "quadrupole_coupling_size_MHz": 5.91, "highest_NQR_line_MHz": 1.57}, "F1": {"Vzz_1e21_V_per_m2": 27.4, "asymmetry": 0.0}, "F2": {"Vzz_1e21_V_per_m2": 27.5, "asymmetry": 0.04}, "F3": {"Vzz_1e21_V_per_m2": 27.5, "asymmetry": 0.02}, "F4": {"Vzz_1e21_V_per_m2": 27.6, "asymmetry": 0.02}, "F5": {"Vzz_1e21_V_per_m2": 27.2, "asymmetry": 0.03}, "F6": {"Vzz_1e21_V_per_m2": 27.5, "asymmetry": 0.04}}}, "structure": {"cell": {"a": 8.387, "b": 8.638, "c": 8.975, "alpha": 112.41, "beta": 92.35, "gamma": 91.3}, "sites": [["N", "2i", 0.0143, 0.3852, 0.3388], ["H", "2i", 0.2324, 0.629, 0.8551], ["H", "2i", 0.2958, 0.2559, 0.2846], ["H", "2i", 0.4789, 0.477, 0.7758], ["H", "2i", 0.5118, 0.2929, 0.4893], ["Ru", "2i", 0.0017, 0.1317, 0.1013], ["C", "2i", 0.1167, 0.8746, 0.2032], ["C", "2i", 0.1197, 0.5298, 0.6155], ["C", "2i", 0.1354, 0.4157, 0.451], ["C", "2i", 0.1739, 0.8044, 0.3291], ["C", "2i", 0.2468, 0.5483, 0.731], ["C", "2i", 0.2789, 0.0696, 0.9143], ["C", "2i", 0.2813, 0.3346, 0.4091], ["C", "2i", 0.3831, 0.4628, 0.6864], ["C", "2i", 0.4013, 0.3567, 0.5235], ["C", "2i", 0.4389, 0.1119, 0.8577], ["O", "2i", 0.0937, 0.7724, 0.06], ["O", "2i", 0.094, 0.0286, 0.2578], ["O", "2i", 0.2206, 0.9248, 0.836], ["O", "2i", 0.2211, 0.1836, 0.0304], ["F", "2i", 0.0489, 0.7867, 0.4111], ["F", "2i", 0.2375, 0.6549, 0.2604], ["F", "2i", 0.2823, 0.9083, 0.435], ["F", "2i", 0.4159, 0.1279, 0.7163], ["F", "2i", 0.4585, 0.0117, 0.1634], ["F", "2i", 0.5088, 0.2536, 0.9632]], "relaxed_in": "r²SCAN+rVV10", "starting_structure": "a measured one from the Crystallography Open Database"}, "ground_state": {"method": "r²SCAN+rVV10", "program": "dft", "energy_above_hull_meV_per_atom": 226, "magnetic_order": "antiferromagnetic"}, "notes_on_the_results": {"notes": ["By Löwdin's projections, N's p orbital along the axis of Vzz holds 1.55 electrons, and the two across it 1.17 each on average. These counts move charge from anions to cations, so they compare only between sites with like neighbours, and to about 0.03 electron. In our tests such counts followed large changes of a gradient, but not always those of about 10%.", "Where the asymmetry is near 1, Vzz's sign and axis say little.", "The remaining notes are on the crystal's structure and ground state.", "The ground state leaves out spin–orbit coupling, which is strong on Ru, and can change or remove the moments, and with them the order and any gap."]}, "run_times": {"this_property": ["r²SCAN+rVV10 single point with electric field gradients (104 atoms, 36 k-points, spin-polarised): 6.2 min on 16 vCPUs (AMD EPYC).", "r²SCAN+rVV10 single point (104 atoms, 36 k-points, spin-polarised): 9.5 min on 16 vCPUs (AMD EPYC).", "Together these used 4.2 vCPU-hours."]}}